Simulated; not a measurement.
{"formula": "Ba2BiTaO6", "space_group": "C2/m", "property": "relaxed structure and formation energy", "method": {"name": "r²SCAN", "program": "dft", "known_error": "On oxides and halides in our tests, it missed measured formation enthalpies by 0.07 eV per atom and volumes by 1% on average. Its competing phases and elements may have used any of our builds. Put on one zero, their energies agreed within 0.13 meV per atom in nine of ten, but about one magnetic run in fifty ended in another state."}, "notes": ["A learned potential took the relaxation's first steps, and DFT finished it. No distortion of lower symmetry was looked for, except any that an order of spins or orbitals brings, so the crystal may be unstable against one.", "The values with spin–orbit coupling rest on a further run, with no atom moved. All the others leave it out. In our tests on four compounds of Pb, formation energies lay 0.12 eV per atom below measured enthalpies on average without the coupling, and 0.03 below with it.", "The hull is built from a list of measured and predicted phases of these elements, in the same method. Most of those were relaxed by a learned potential and then loosely by DFT, which in a few left the potential's cell as it was.", "In our tests the cohesive energies of 22 transition metals missed by 0.4 eV per atom on average, and a compound carries its elements' errors in proportion.", "Without spin–orbit coupling, which lowers free atoms of Tl, Pb, Bi and Po, the cohesive energy is too high.", "A label such as O1 counts that element's sites, in the structure's order.", "The formation energy is relative to bcc Ba, rhombohedral Bi, bcc Ta and O₂ molecules.", "With spin–orbit coupling a gap in r²SCAN is usually too narrow, so it needn't be nearer the real one than the gap without."], "structure": {"cell": {"a": 10.462, "b": 6.046, "c": 6.11, "beta": 125.29}, "sites": [["Ba", "4i", 0.2488, 0, 0.7442], ["Bi", "2a", 0, 0, 0], ["Ta", "2d", 0, 0.5, 0.5], ["O", "4i", 0.2712, 0, 0.2073], ["O", "8j", 0.0347, 0.2678, 0.3073]], "relaxed_in": "r²SCAN", "before_relaxation": {"source": "a calculated one from the Materials Project", "space_group": "C2/m", "cell": {"a": 10.574, "b": 6.107, "c": 6.167, "beta": 125.28}, "sites": [["Ba", "4i", 0.2491, 0, 0.7449], ["Bi", "2a", 0, 0, 0], ["Ta", "2d", 0, 0.5, 0.5], ["O", "4i", 0.2709, 0, 0.2106], ["O", "8j", 0.0329, 0.2677, 0.3053]]}}, "values": {"formation_energy_eV_per_atom": -2.77, "energy_above_hull_meV_per_atom": 10, "cohesive_energy_eV_per_atom": 5.91, "band_gap_eV": 2.84, "gap_is_direct": false, "least_direct_gap_eV": 2.9, "density_g_per_cm3": 8.01, "volume_Å3_per_atom": 15.77, "magnetic_order": "none", "formation_energy_with_spin_orbit_eV_per_atom": -2.717, "band_gap_with_spin_orbit_eV": 2.25, "least_direct_gap_with_spin_orbit_eV": 2.3, "dimensions_of_bonding": 3, "is_polar": false, "nearest_neighbours_Å": {"Ta–O": 2.0, "Bi–O": 2.34, "Ba–O": 2.7}, "neighbours": {"Ba": "11 O at 2.70 to 3.30 Å [1 more O at 3.42 Å]", "Bi": "6 O (4 at 2.34 and 2 at 2.35 Å) [BiO₆ octahedron]", "Ta": "6 O at 2.00 Å [TaO₆ octahedron]", "O1": "1 Ta at 2.00 Å, 1 Bi at 2.35 Å (Ta–O–Bi 159°) and 3 Ba (1 at 2.70 and 2 at 3.06 Å)", "O2": "1 Ta at 2.00 Å, 1 Bi at 2.34 Å (Ta–O–Bi 164°) and 4 Ba (2 at 2.80 to 2.83 and 2 at 3.23 to 3.30 Å)"}, "shortest_distances_of_other_pairs_Å": {"Ba–Ta": 3.7, "Ba–Bi": 3.71}, "lowest_mixture_of_other_formulas": [{"formula": "Ba5Ta4O15", "space_group": "P-3m1", "share_of_atoms": 0.6, "formation_energy_eV_per_atom": -3.315, "structure_is_from": "the Materials Project"}, {"formula": "Ba2Bi2O5", "space_group": "P2_1/c", "share_of_atoms": 0.225, "formation_energy_eV_per_atom": -2.091, "structure_is_from": "the Materials Project"}, {"formula": "BaBi2O4", "space_group": "C2/m", "share_of_atoms": 0.175, "formation_energy_eV_per_atom": -1.831, "structure_is_by_analogy": true}], "energy_above_that_mixture_meV_per_atom": 10}, "measured": ["Measured on Ba2TaBiO6 (R-3): band gap 3.2 eV (film, 40 nm, optical absorption)."], "notes_on_the_results": {"notes": ["Through its 11 O, Ba shares faces with 4 Ba, 3 Bi and 3 Ta, edges with 2 Ba, 1 Bi and 1 Ta, and corners with 10 Ba. Through its 6 O, Bi shares faces with 6 Ba, edges with 2 Ba, and corners with 6 Ta. Through its 6 O, Ta shares faces with 6 Ba, edges with 2 Ba, and corners with 6 Bi.", "Another structure of this formula, one from the Materials Project in space group R-3, lies 1 meV per atom above the crystal, which counts as a tie, and has nearly the same volume.", "The relaxed crystal is itself among the listed phases, one from the Materials Project, and the Materials Project or the COD lists a sample in its space group.", "No moments survive from a start with parallel spins.", "The band gap is indirect, from the zone-boundary point k = (0.5, 0.5, 0) to the zone-boundary point k = (1, 0, −0.5). The least direct gap lies at the zone-boundary point k = (1, 0, −0.5). Here k is in the reciprocal axes of the conventional cell.", "Without spin–orbit coupling, a wide gap in r²SCAN of an oxide of Bi is typically within about 10% of the measured edge of absorption."]}, "run_times": {"relaxation_and_ground_state": ["r²SCAN single point (10 atoms, 4×4×4 k-mesh, spin-polarised): 5 s on 16 vCPUs (AMD EPYC).", "r²SCAN single point, 2 runs (10 atoms): 14 s (6×6×6 k-mesh) and 18 s (48 k-points) on 4 vCPUs.", "r²SCAN relaxation (10 atoms, 4×4×4 k-mesh, 4 steps): 22 s on 4 vCPUs (Intel Xeon).", "r²SCAN single point with band energies, 2 runs (10 atoms, 4×4×4 k-mesh): 11 s (bands at 55 k-points) and 18 s (bands at 134 k-points) on 4 vCPUs (Intel Xeon 6975P-C).", "r²SCAN+SOC single point with band energies (10 atoms, 48 k-points, bands at 8 k-points): 5 s on 16 vCPUs (AMD EPYC).", "r²SCAN+SOC single point with band energies (10 atoms, 48 k-points, with a search for the band edges over many further k-points): 3 s on one H100 GPU.", "Together these used 8.2 vCPU-minutes and 3 s of an H100."]}}